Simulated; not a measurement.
{"formula": "Zr2WB6", "space_group": "P6/mmm", "property": "plasma frequency and Fermi velocity", "method": {"name": "r²SCAN", "program": "The DFT code and BoltzTraP2 26.3.1", "known_error": "In our tests on 28 metals, its plasma frequencies missed the measured ones by 13% in the median and were mostly too high, most of all in the magnets Fe and FeSn, at 1.7 and 2.6 times the measured."}, "notes": ["BoltzTraP2 interpolated the bands from 1159 irreducible k-points. The sums over the Fermi surface are at 300 K, without spin–orbit coupling. The plasma frequency is Drude's, unscreened. All electrons are taken to have one mean free path λ, which isn't calculated. Correlations that make electrons heavier are left out.", "These are the figures of the magnetic order that is given, and can change much with that order.", "The remaining notes are on the crystal's structure and ground state.", "The magnetic orders were compared without spin–orbit coupling, which is strong on W, and can change which is lowest.", "r²SCAN can give a metal moments that are too large, or that the real one lacks, and can choose the wrong order."], "caution": "The crystal's structure or ground state is in some doubt; see the notes after the results.", "values": {"plasma_frequency_eV": 6.37, "rms_fermi_velocity_1e5_m_per_s": 7.56, "resistivity_times_mean_free_path_1e-16_ohm_m2": 9.58, "lowest_plasma_frequency_eV": 6.25, "highest_plasma_frequency_eV": 6.43, "resistivity_times_mean_free_path_along_best_axis_1e-16_ohm_m2": 9.57, "resistivity_times_mean_free_path_along_worst_axis_1e-16_ohm_m2": 9.58, "spin_polarisation_of_current_percent": -14}, "structure": {"cell": {"a": 5.379, "c": 3.487}, "sites": [["Zr", "2c", "1/3", "2/3", 0], ["W", "1a", 0, 0, 0], ["B", "6k", 0.3278, 0, 0.5]], "relaxed_in": "r²SCAN", "starting_structure": "a calculated one from the Alexandria database"}, "ground_state": {"method": "r²SCAN", "program": "dft", "energy_above_hull_meV_per_atom": 99, "magnetic_order": "ferromagnetic", "kind_of_order_is_decided_in_this_method": false}, "notes_on_the_results": {"notes": ["The plasma frequency is 6.43 eV in the ab plane and 6.25 along c, with a root mean square of 6.37.", "The resistivity times λ is 9.58 × 10⁻¹⁶ Ω m² in the ab plane and 9.57 along c, with a harmonic mean of 9.58.", "The mean plasma frequency is 4.17 eV for the majority spin and 4.82 eV for the minority spin, which add in squares. In these sums the two spins have 0.12 and 0.14 states per eV and atom, with root-mean-square velocities of 7.22 and 7.84 × 10⁵ m/s. With one relaxation time, the current's spin polarisation is 14%, in favour of the minority spin.", "The remaining notes are on the crystal's structure and ground state.", "The magnetic order is undecided, since the lowest states are too close to rank with confidence."]}, "run_times": {"this_property": ["r²SCAN single point with band energies, 7 runs (9 atoms, 1,400 k-points, spin-polarised): from 7 s (bands at 84 k-points) to 27 s (bands at 320 k-points) on 16 vCPUs, summing to 85 s.", "BoltzTraP2, band interpolation and Boltzmann transport, 4 runs (9 atoms): from 14 s (9 bands, 84 irreducible k-points) to 32 s (9 bands, 1,159 irreducible k-points) on 4 vCPUs (AMD EPYC), summing to 82 s.", "Together these used 28 vCPU-minutes."]}}